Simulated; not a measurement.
{"formula": "Sc2RhAl", "space_group": "Fm-3m", "property": "optical response and colour of a metal", "method": {"name": "r²SCAN", "program": "dft", "known_error": "In our tests on 21 metals, its reflectance near 633 nm missed the measured one by 4 percentage points in the median, but by 19 to 28 in copper, TiN and AuAl₂, and in an earlier test by 38 in VN."}, "notes": ["The spectrum is that of independent particles, without local fields or spin–orbit coupling. The free electrons' damping isn't calculated, but taken as 0.1 eV. The transitions between bands are smeared by 0.1 eV, and their lifetimes, which would smooth peaks and dips, are left out.", "A reflectance is a flat surface's at normal incidence, and the colour is that of its mirror reflection in daylight. They and ε are means over polarisations. The film is free-standing and has that mean ε, and the sunlight is AM1.5G. The sphere is far smaller than the wavelength, and a value for a range is a mean over photon energy. The dip is the lowest clear local minimum from 390 to 750 nm, and its place is only rough.", "The lowest plasmon is taken as the first energy at which ε₁ rises through zero with an ε₂ under 2, or under 5 if that zero is sharp. The strongest peak of energy loss can lie far higher. Over 8 eV ε₁ often grazes zero, so the plasmon can be many eV wide, and another zero could have counted. Its energy hasn't been tested against measurement."], "caution": "The crystal's structure or ground state is in some doubt; see the notes after the results.", "structure": {"cell": {"a": 6.602}, "sites": [["Sc", "8c", 0.25, 0.25, 0.25], ["Rh", "4a", 0, 0, 0], ["Al", "4b", 0.5, 0.5, 0.5]], "relaxed_in": "r²SCAN", "starting_structure": "a calculated one from the Alexandria database"}, "values": {"unscreened_plasma_energy_of_free_electrons_eV": 4.23, "lowest_plasmon_eV": 13.9, "interband_onset_eV": null, "reflectance_percent": {"450 nm": 40, "550 nm": 29, "633 nm": 31, "650 nm": 34}, "permittivity_at_633_nm": {"ε1": 1.5, "ε2": 6.6}, "dip_in_reflectance": {"wavelength_nm": 580, "reflectance_percent": 28}, "interband_ε2": {"0.5 eV": 44, "0.75 eV": 60, "1 eV": 33, "1.25 eV": 15, "1.5 eV": 9.3, "2 eV": 6.3, "3 eV": 14, "5 eV": 9.8}, "colour_CIELAB": {"L*": 62, "a*": 3, "b*": -12, "C*": 13}, "sunlight_absorbed_by_an_opaque_piece_percent": 47, "daylight_through_a_10_nm_film_percent": 49, "absorption_of_a_small_sphere_in_water_um2_per_um3": {"400 to 700 nm": 14, "700 to 1350 nm": 9.9}, "mean_interband_ε2_from_800_to_2500_nm": 33}, "ground_state": {"method": "r²SCAN", "program": "dft", "energy_above_hull_meV_per_atom": 85, "magnetic_order": "none"}, "notes_on_the_results": {"notes": ["The mean ε₁ first rises through zero at 1.87 eV, but with an ε₂ of 6.8 that is too damped to count as a plasmon. The lowest zero that is sharp, or has little loss, is the plasmon at 13.90 eV.", "Up to 8 eV, the mean ε₂ of the transitions between bands has local peaks of 60 at 0.7 eV, 17 at 3.8 eV and 6.0 at 7.2 eV. It is already over 1 at 0.3 eV, the lowest energy that is looked at, so no onset is given. A clear window, in which it stays under 1 just above the plasmon, is looked for only where the plasmon lies under 5 eV.", "Between 0.5 and 5 eV, a small sphere of it in water absorbs with its most prominent peak at 1.78 eV, where its cross-section for each volume is 25 μm² per μm³ and ε is −1.7 + 7.2i. By 5 eV that cross-section has risen further, to 55. The sphere's plasmon needs ε₁ near −3.5 and a small ε₂.", "The remaining notes are on the crystal's structure and ground state.", "Another structure of this formula, one from Alexandria in space group P4/mmm, lies 55 meV per atom below the crystal."]}, "run_times": {"this_property": ["r²SCAN single point with independent-particle optics (4 atoms, 9×9×9 k-mesh, 59 bands, k·p interpolation between the k-points): 18 s on 4 vCPUs (Intel Xeon)."]}}